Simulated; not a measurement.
{"formula": "NaLiPaBr6", "space_group": "P-31c", "property": "Bader charges", "method": {"name": "r²SCAN+rVV10, with Bader's analysis of the density", "program": "our DFT code", "known_error": "In our tests on over 100 crystals, our DFT code's and VASP's mean charges of an element differed by 0.01 e in the median, and by about 0.3 e at most, in perchlorates, where our DFT code's match a calculation with all the electrons."}, "notes": ["A Bader charge is not an oxidation state: in a salt it's usually smaller, and in an alloy it also counts how the atoms share the space.", "Our own script averages the atoms' charges, and gives any maximum of the density on a bond between two like atoms of a non-metal or metalloid to those atoms.", "The values leave out spin–orbit coupling.", "The remaining notes are on the crystal's structure and ground state.", "Few compounds of Pa have been made, so a missing competing phase is likelier than usual.", "A partly filled 5f shell has several states in r²SCAN, and a calculation can end in one that is up to 0.1 eV per atom above the lowest, with another gap and another ranking of the magnetic orders.", "r²SCAN puts the filled 5f levels of protactinium too high and the empty ones too low, so the real gap may be much wider than r²SCAN's, as it was by 1.5 to 2 eV in our tests of three dioxides.", "With spin–orbit coupling a gap in r²SCAN+rVV10 is usually too narrow, so it needn't be nearer the real one than the gap without.", "r²SCAN+rVV10 can choose the wrong magnetic order, or give one to a crystal that really has none."], "caution": "The crystal's structure or ground state is in some doubt; see the notes after the results.", "values": {"mean_charges_e": {"Na": 0.88, "Li": 0.91, "Pa": 2.34, "Br": -0.69}, "mean_basin_volumes_Å3": {"Na": 9.8, "Li": 3.9, "Pa": 20.7, "Br": 39.7}}, "structure": {"cell": {"a": 6.98, "c": 12.962}, "sites": [["Na", "2b", 0, 0, 0], ["Li", "2c", "1/3", "2/3", 0.25], ["Pa", "2d", "2/3", "1/3", 0.25], ["Br", "12i", 0.0074, 0.3531, 0.1276]], "relaxed_in": "r²SCAN+rVV10", "starting_structure": "a calculated one from the Alexandria database"}, "ground_state": {"method": "r²SCAN+rVV10", "program": "our DFT code", "energy_above_hull_meV_per_atom": 3, "magnetic_order": "ferromagnetic", "kind_of_order_is_decided_in_this_method": false}, "notes_on_the_results": {"notes": ["The remaining notes are on the crystal's structure and ground state.", "The ground state's moments on protactinium are the spins alone, without the orbital moments that spin–orbit coupling brings. The real moments on protactinium, and their order, may be quite different, or they may vanish.", "The magnetic order is undecided, since the lowest states are too close to rank with confidence."]}, "run_times": {"this_property": ["Our DFT code, r²SCAN+rVV10 single point with Bader charges (18 atoms, 75 k-points, spin-polarised): 21 s on 16 vCPUs (AMD EPYC)."]}}